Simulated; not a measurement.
{"step": "Co(Me-amd)2* → Co(CH3NC(CH3)NCH2)(Me-amd)* + H*", "abbreviations": {"Me-amd": "N,N'-dimethylacetamidinate, C4H9N2"}, "face": "CoSi(100)", "about": "Part of a network of reactions for the thermal atomic layer deposition of CoSi on itself. The slab was cut from the crystal at rev-vdW-DF2's lattice (a = 4.419 Å), and is 7.5 Å thick, with its lowest 50% of atoms held and Co and Si outermost. In rev-vdW-DF2 it had the lowest surface energy, by only 1 to 3%, of 29 endings of 6 low-index faces that aren't polar, each in its smallest cell, at chemical potentials midway between those of the film's equilibria with its two neighbouring solids. In rev-vdW-DF2's tests of this slab with Cl, CO and an adatom, a finer k-mesh than the energies' moved an energy of adsorption by up to 0.008 eV (0.5%), a wider cell (where the site was the same) by 0.005 eV (0.3%), and more held layers by 0.01 eV (0.7%), where the percentages are of those energies' mean size. The clean slab has no moment in rev-vdW-DF2, but r²SCAN+rVV10 has a magnetic state that is 20 meV an atom lower, which isn't used.", "method": "Plane-wave PAW DFT in our DFT code. rev-vdW-DF2 made the structures and vibrations, from starts that learned potentials proposed, and r²SCAN+rVV10, optB88-vdW and RPBE are single points on those structures. optB88-vdW is close kin to rev-vdW-DF2, so their agreement shows little, and RPBE has no dispersion, so it binds large fragments too weakly. A star marks what is adsorbed. Each fragment is alone in its cell on a clean face, where a film that grows is crowded and rough. Energies are electronic, with no zero-point energy unless they say so. The slab is Co64Si64, with its lowest 64 atoms held, in a cell of 1.56 nm² by 25 Å, with a dipole correction. Its k-mesh is 2×2 shifted for structures and 2×2 shifted for energies, which are extrapolated from a Gaussian smearing of 0.2 eV. Each energy had a search for lower electronic states. rev-vdW-DF2's also tested for a magnet, and the other methods have spin only where it found one. Wavenumbers are with the slab held still, so by the reduced mass the stretch of a bond to one of its atoms is too low, by up to about half where that atom is much the lighter. Reactants and products are each at their lowest found, and apart, from runs that aren't among those timed here. For a metal complex that any cycle doses, a whole silane, H2, O2, O3 and N2O, that is only among the forms in which it lands from the gas. Free molecules and solids were relaxed in rev-vdW-DF2 too, in cells and meshes of their own, and each method has one cutoff for them and the slab. Atoms count as bonded within 1.22 times the sum of their covalent radii plus 0.1 Å, and hollows of different stacking aren't told apart.", "search": "The learned potential PET-MAD began 18 scans and 40 guesses with the bonds half made, and refined the lowest, which it also tried at 24 other places. Another learned potential climbed from 32 copies of the lowest tops. A second search began from a low pose of Co(Me-amd)2* that DFT had relaxed. DFT tried 6 of the lowest paths, and a lower one may exist. Moves between sites and conformers are taken to be faster than the step. One calculator jumped between all these structures, which is the likely cause of any warning on its trajectory's energy.", "known_errors": ["Against 15 barriers of small molecules on Ru, Rh, Ir and NiAl, derived from measurements (three are those of functionals that match molecular beams, one of them RPBE), the mean absolute error was 0.41 eV (46% of the mean size) in rev-vdW-DF2, 0.50 (55%) in r²SCAN+rVV10, 0.35 (39%) in optB88-vdW and 0.16 (18%) in RPBE. On average rev-vdW-DF2 put the 7 from the gas 0.56 eV (77%) too low, the 5 splittings on the surface 0.29 eV (31%) too low and the 3 recombinations 0.28 eV (22%) too high. In rev-vdW-DF2, 29 differences between them of over 0.2 eV (0.87 on average) were 58% off, and 86% had the right sign. So rev-vdW-DF2 missed our pass mark (0.2 eV and 25%, with differences under 50% off and 85% right in sign). RPBE met it. Trends between faces are barely tested. No measured case had a halogen, a precursor or a large ligand, or was on Mo or a silicide.", "In all 26 whole reactions that were checked against tabulated enthalpies (of metal halides, carbonyls and RuO₄), all four methods put the way from the gaseous precursor to the film too far uphill, by a mean 1.6 to 1.9 eV a molecule (47% to 57% of the mean size). Their spread doesn't show this error, and how it's shared among the steps is unknown.", "A random 162 steps were searched again on PET-MAD alone, about three times as hard and from another seed. In rev-vdW-DF2 its top was over 0.1 eV lower (about 14% of a typical barrier) in 24, and that much higher in 11. Only 10 of the lower ones were converged saddles that lead to the products, and those were at most 0.5 eV lower.", "As a test of the program alone, VASP made r²SCAN+rVV10 single points on the same structures for 1099 steps of smaller fragments without spin. Its barriers differed from our DFT code's by a mean 0.004 eV (0.6% of their mean size), and by at most 0.03."], "outcome": "The top is a saddle that was converged on DFT's forces, with a negative curvature along its mode. DFT relaxations from its two sides gave the structures before and after it. Those could stop at 0.05 eV/Å, so either may be a shelf and no true minimum.", "top_above_the_reactants_eV": {"rev-vdW-DF2": 0.71, "r²SCAN+rVV10": 0.68, "optB88-vdW": 0.87, "RPBE": 1.04, "range": "0.36 eV, 44% of their mean size (0.19 eV without RPBE)"}, "top_above_the_free_molecule_eV": {"rev-vdW-DF2": -4.14, "r²SCAN+rVV10": -4.3, "optB88-vdW": -4.03, "RPBE": -1.39, "range": "2.91 eV, 84% of their mean size (0.27 eV without RPBE)", "signs": "agree"}, "reaction_energy_eV": {"rev-vdW-DF2": 0.17, "r²SCAN+rVV10": 0.11, "optB88-vdW": 0.3, "RPBE": 0.54, "range": "0.43 eV, 154% of their mean size (0.19 eV without RPBE)", "signs": "agree"}, "rates": {"about": "By transition-state theory, at kT/h over the highest in free energy of the top and the two sides, with no tunnelling, diffusion or count of equivalent paths. Where two fragments meet, a constant is per site, and is to be multiplied by both coverages. The adsorbate's atoms vibrate harmonically on a rigid slab, with imaginary modes and those under 50 cm⁻¹ raised to that, which understates the entropy of what is loosely bound.", "°C": [200, 300, 400], "forward": {"rev-vdW-DF2_zero_point_change_to_the_top_eV": -0.14, "rev-vdW-DF2_prefactor_over_the_top_at_300_°C_per_s": "4.0e+12", "log10_rate_constant_per_s": {"rev-vdW-DF2": [6.4, 7.5, 8.3], "r²SCAN+rVV10": [6.8, 7.9, 8.6], "optB88-vdW": [4.8, 6.2, 7.2], "RPBE": [3.0, 4.7, 5.9], "range": [3.8, 3.2, 2.7], "range_without_RPBE": [2.0, 1.7, 1.4]}}, "backward": {"rev-vdW-DF2_zero_point_change_to_the_top_eV": 0.04, "rev-vdW-DF2_prefactor_over_the_top_at_300_°C_per_s": "3.2e+13", "log10_rate_constant_per_s": {"rev-vdW-DF2": [7.2, 8.3, 9.1], "r²SCAN+rVV10": [7.0, 8.2, 9.0], "optB88-vdW": [6.9, 8.1, 8.9], "RPBE": [7.8, 8.8, 9.6], "range": [0.9, 0.7, 0.7], "range_without_RPBE": [0.3, 0.2, 0.2]}}, "from_the_gas": {"about": "Of an ideal gas that is trapped at every collision, and then either leaves or takes this step, on 15 sites a nm².", "collisions_per_site_and_s_at_10_Pa": [5300.0, 4800.0, 4500.0], "log10_chance_per_collision": {"rev-vdW-DF2": [0.0, 0.0, 0.0], "r²SCAN+rVV10": [0.0, 0.0, 0.0], "optB88-vdW": [0.0, 0.0, 0.0], "RPBE": [0.0, 0.0, -0.3], "range": [0.0, 0.0, 0.3], "range_without_RPBE": [0.0, 0.0, 0.0]}}}, "in_rev-vdW-DF2": {"apart": {"Co(Me-amd)2*": "Co to 3 Co and 2 Si; N to 1 Co (×2); N to 1 Si", "Co(CH3NC(CH3)NCH2)(Me-amd)*": "Co to 3 Co and 2 Si; C to 1 Co; N to 1 Si (×2); N to 1 Co (×2)", "H*": "H to 1 Co and 1 Si"}, "along_the_path": {"before": {"eV_against_the_top_on_the_structures_mesh": -0.71, "parting_C28–H30_Å": 1.09, "bonded": "Co to 3 Co and 2 Si; N to 1 Co (×2); N to 1 Si"}, "top": {"eV_against_the_top_on_the_structures_mesh": 0.0, "parting_C28–H30_Å": 1.59, "bonded": "Co to 3 Co and 2 Si; N to 1 Si (×2); N to 1 Co (×2)"}, "after": {"eV_against_the_top_on_the_structures_mesh": -0.21, "parting_C28–H30_Å": 2.2, "bonded": "Co to 3 Co and 2 Si; N to 1 Si (×2); N to 1 Co (×2); H to 1 Co"}}, "at_the_top": {"bonds_to_the_slab_Å": {"Co1–Si(s)": [2.17, 2.3], "Co1–Co(s)": [2.52, 2.52, 2.63], "N6–Si(s)": [1.99], "N12–Co(s)": [1.98], "N21–Si(s)": [1.88], "N27–Co(s)": [1.96]}, "own_bonds_Å": {"Co1–N6": 2.07, "C2–N6": 1.47, "N6–C7": 1.39, "C7–C8": 1.5, "C7–N12": 1.31, "N12–C13": 1.46, "C17–N21": 1.46, "N21–C22": 1.33, "C22–C23": 1.5, "Co1–N27": 2.02, "C22–N27": 1.36, "Co1–C28": 1.99, "N27–C28": 1.43, "Co1–H30": 1.51}, "bader_charge_e": -1.25, "bader_charges_e": {"Co1": 0.08, "C2": 0.32, "N6": -1.26, "C7": 0.97, "C8": 0.02, "N12": -1.1, "C13": 0.32, "C17": 0.33, "N21": -1.36, "C22": 0.98, "C23": 0.02, "N27": -1.12, "C28": 0.23}, "work_function_eV": {"clean": 4.79, "with_it": 3.18}, "d_band_centre_of_the_bonded_atoms_when_clean_eV": -1.15, "moment_of_the_cell_μB": 0.0, "largest_move_of_a_slab_atom_Å": 0.24, "wavenumbers_cm-1": "827i 34 35 70 76 95 108 118 129 137 159 163 174 193 213 236 240 250 257 268 272 291 342 348 358 367 387 416 506 521 533 558 567 593 622 627 792 811 900 948 961 997 1003 1021 1041 1076 1086 1089 1096 1110 1119 1131 1140 1141 1176 1293 1349 1354 1366 1374 1379 1398 1408 1413 1419 1423 1424 1430 1439 1440 1444 1447 1460 1480 1538 1859 2891 2902 2913 2936 2938 2952 2961 2964 2976 2988 2997 3016 3017 3022 3028 3055 3056", "structure_Å": "Co1 0.00 0.00 1.12; C2 -1.09 2.19 2.87; H3 -1.20 3.28 2.99; H4 -1.08 1.71 3.86; H5 -1.97 1.83 2.31; N6 0.11 1.82 2.10; C7 1.36 2.07 2.64; C8 1.45 2.87 3.91; H9 0.65 3.63 3.95; H10 2.41 3.39 3.98; H11 1.33 2.24 4.81; N12 2.41 1.63 2.01; C13 3.73 1.77 2.64; H14 4.16 2.77 2.44; H15 3.68 1.61 3.73; H16 4.40 1.03 2.20; C17 -4.45 -1.28 2.69; H18 -4.65 -2.22 3.23; H19 -4.49 -0.43 3.39; H20 -5.26 -1.15 1.95; N21 -3.18 -1.33 1.98; C22 -2.04 -1.46 2.66; C23 -2.01 -1.48 4.16; H24 -1.17 -2.09 4.52; H25 -1.90 -0.46 4.57; H26 -2.94 -1.89 4.56; N27 -0.88 -1.62 1.95; C28 0.40 -1.36 2.51; H29 0.43 -0.94 3.52; H30 1.35 -0.46 1.61; H31 1.11 -2.20 2.37; Co(s) -1.54 0.37 -0.85; Si(s) 0.66 -0.62 -0.86; Si(s) 0.06 2.08 0.13; Co(s) 2.27 0.93 0.16; Co(s) -0.83 -2.13 0.06; Si(s) -3.05 -1.12 0.12"}}, "notes": ["Whatever has over nine atoms other than H is in a wider cell than the rest. Each energy is taken against its own cell's clean slab."], "doubts": ["Some of these results are doubtful; see the notes after them."], "notes_on_the_results": {"doubts": ["Co(Me-amd)2* has a moment, but r²SCAN+rVV10 would make the whole slab a magnet. So that method ran without spin, and its energy includes rev-vdW-DF2's change with spin, of -0.06 eV.", "The top has a moment, but r²SCAN+rVV10 would make the whole slab a magnet. So that method ran without spin, and its energy includes rev-vdW-DF2's change with spin, of -0.00 eV.", "Each method takes the free molecule at its own lowest spin, with 1 unpaired electron in rev-vdW-DF2, but 3 in r²SCAN+rVV10. On the surface they all began from rev-vdW-DF2's spin, so one that favours another may bind it too weakly, by up to several tenths of an eV."]}, "run_times": ["a search for a fragment's poses with the learned potential PET-MAD (159 atoms): 3,220 s on 16 vCPUs (AMD EPYC).", "a search for a step's saddles with the learned potential PET-MAD, 2 runs (159 atoms): 2,580 to 3,037 s each on 16 vCPUs (AMD EPYC, Intel Xeon).", "rev-vdW-DF2 search for a saddle and its ends in our DFT code, with the learned potential PET-MAD choosing the steps, 3 runs (159 atoms): 2,768 to 4,650 s each on 16 vCPUs (AMD EPYC).", "rev-vdW-DF2 relaxation of a slab in our DFT code (128 atoms): 64 s on 16 vCPUs (AMD EPYC).", "rev-vdW-DF2 single point on a slab in our DFT code, with a search for lower electronic states, 4 runs (128 to 159 atoms): 55 to 3,052 s each on 16 vCPUs (AMD EPYC).", "r²SCAN+rVV10 single point on a slab in our DFT code, with a search for lower electronic states, 2 runs (128 to 159 atoms): 196 to 463 s each on 16 vCPUs (AMD EPYC, Intel Xeon).", "optB88-vdW single point on a slab in our DFT code, with a search for lower electronic states, 2 runs (128 to 159 atoms): 63 to 935 s each on 16 vCPUs (AMD EPYC, Intel Xeon).", "RPBE single point on a slab in our DFT code, with a search for lower electronic states, 2 runs (128 to 159 atoms): 44 to 1,277 s each on 16 vCPUs (AMD EPYC).", "searches for saddles and their ends with a learned potential, and not DFT (159 atoms): 19 s on one shared H100.", "rev-vdW-DF2 force constants of an adsorbate by finite differences in our DFT code, 6 runs (159 atoms): 2,155 to 5,714 s each on 16 vCPUs (AMD EPYC, Intel Xeon)."]}